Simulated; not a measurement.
{"formula": "Ag3ClF3", "space_group": "P-1", "property": "orbital make-up of the electronic states", "method": {"name": "r²SCAN, with Löwdin's projections of the states", "program": "our DFT code", "known_error": "In our tests on 61 crystals, our DFT code and VASP agreed within 0.05 eV on a centre and 1 point on a share nine times in ten, but another choice of orbitals often changes a share by 10 to 60% of itself, and typically moves a centre by 0.1 eV, or by 0.3 for an early metal's d and 0.7 for a metal's p."}, "notes": ["Our DFT code projects the states on free atoms' orbitals, made orthogonal by Löwdin's method, and our own script averages over energy, so counts and shares are approximate.", "A shell's centre is the mean energy of the middle 80% of its filled states, over all its element's atoms, and its marks are the means around their 10% and 90% points. Its count includes its share of the bonds, so a formally empty shell has one too.", "What a shell has below the lowest energy that is counted, as in the 2s bands of N, O and F, is left out, so its count can be short.", "Energies are from the valence-band top, and states are counted down to −12 eV. A shell may have gaps between its marks, so its centre is a mean and needn't be a level. Weight in a distant band can pull a mark far out, and the centre too.", "The shares of the highest filled and the lowest empty state are means over any states that are degenerate with them. Those within 0.3 eV can differ, since a flatter band nearby can outweigh that state.", "The rest of the states lies in shells that aren't named, such as most elements' outer s, or in no orbital, as between the atoms. Most metals' empty p shells aren't projected on, so their neighbours' counts and shares take in part of that weight.", "The remaining notes are on the crystal's structure and ground state.", "r²SCAN can choose the wrong magnetic order, or give one to a crystal that really has none."], "caution": "The crystal's structure or ground state is in some doubt; see the notes after the results.", "values": {"filled_shells": {"Ag 4d": {"electrons_per_atom": 9.7, "centre_eV": -1.99, "lower_mark_eV": -4.5, "upper_mark_eV": -0.7}, "Cl 3p": {"electrons_per_atom": 5.5, "centre_eV": -3.39, "lower_mark_eV": -5.1, "upper_mark_eV": -0.6}, "F 2p": {"electrons_per_atom": 5.7, "centre_eV": -3.81, "lower_mark_eV": -5.3, "upper_mark_eV": -1.2}}, "shares_within_0.3_eV_of_the_valence_band_top_percent": {"Ag 4d": 57, "F 2p": 21, "Cl 3p": 20, "the rest": 2}, "shares_within_0.3_eV_of_the_conduction_band_bottom_percent": {"Ag 4d": 56, "F 2p": 26, "Cl 3p": 15, "the rest": 3}, "shares_of_the_highest_filled_state_percent": {"Ag 4d": 54, "Cl 3p": 23, "F 2p": 22, "the rest": 1}, "shares_of_the_lowest_empty_state_percent": {"Ag 4d": 58, "F 2p": 26, "Cl 3p": 13, "the rest": 3}}, "structure": {"cell": {"a": 3.506, "b": 6.337, "c": 10.969, "alpha": 84.48, "beta": 90.39, "gamma": 79.08}, "sites": [["Ag", "2i", 0.1447, 0.1942, 0.2702], ["Ag", "2i", 0.1792, 0.2006, 0.8901], ["Ag", "2i", 0.5804, 0.3053, 0.5873], ["Cl", "2i", 0.4298, 0.5149, 0.1955], ["F", "2i", -0.0719, 0.6852, 0.5583], ["F", "2i", 0.2308, 0.0669, 0.0972], ["F", "2i", 0.1818, 1.0649, 0.6824]], "relaxed_in": "r²SCAN", "starting_structure": "a calculated one from the Alexandria database"}, "ground_state": {"method": "r²SCAN", "program": "our DFT code", "energy_above_hull_meV_per_atom": 16, "magnetic_order": "antiferromagnetic"}, "notes_on_the_results": {"notes": ["The remaining notes are on the crystal's structure and ground state.", "The crystal's relaxation moved far from the starting structure.", "Without a U, the gap in r²SCAN of a compound with moments on an open d shell can be several times too narrow."]}, "run_times": {"this_property": ["Our DFT code, r²SCAN single point with density of states (14 atoms, 135 k-points, 720-point k-mesh for the density of states, spin-polarised): 2.2 min on 16 vCPUs (AMD EPYC)."]}}